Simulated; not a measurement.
{"formula": "Ca4PdZn", "space_group": "P4/mmm", "property": "relaxed structure and formation energy", "method": {"name": "r²SCAN", "program": "dft", "known_error": "On layered and molecular crystals in our tests, it missed measured formation enthalpies by 0.09 eV per atom on average, and without dispersion forces made volumes 4% too large. Its competing phases and elements may have used any of our builds. Put on one zero, their energies agreed within 0.13 meV per atom in nine of ten, but about one magnetic run in fifty ended in another state."}, "notes": ["A learned potential took the relaxation's first steps, and DFT finished it. No distortion of lower symmetry was looked for, except any that an order of spins or orbitals brings, so the crystal may be unstable against one.", "The hull is built from a list of measured and predicted phases of these elements, in the same method. Most of those were relaxed by a learned potential and then loosely by DFT, which in a few left the potential's cell as it was.", "In our tests the cohesive energies of 22 transition metals missed by 0.4 eV per atom on average, and a compound carries its elements' errors in proportion.", "The states at the Fermi level are averaged over about 0.1 eV.", "A label such as Ca1 counts that element's sites, in the structure's order.", "The formation energy is relative to fcc Ca, fcc Pd (ferromagnetic in r²SCAN, unlike the real metal; the moments lower that metal by about 10 meV per Pd atom) and hcp Zn.", "Our list of phases has no other structure of this formula, so none was compared."], "caution": "Some of these results are doubtful; see the notes after them.", "values": {"formation_energy_eV_per_atom": -0.321, "energy_above_hull_meV_per_atom": 46, "cohesive_energy_eV_per_atom": 2.64, "band_gap_eV": 0.0, "states_at_fermi_level_per_eV_per_atom": 0.59, "unenhanced_sommerfeld_coefficient_mJ_per_K2_per_mol_of_atoms": 1.4, "density_g_per_cm3": 3.15, "volume_Å3_per_atom": 29.22, "magnetic_order": "none", "dimensions_of_bonding": 2, "is_polar": false, "nearest_neighbours_Å": {"Ca–Pd": 3.07, "Ca–Zn": 3.13}, "neighbours": {"Ca1": "4 Zn at 3.13 Å and 5 Ca (1 at 3.59 and 4 at 3.63 Å)", "Ca2": "4 Pd at 3.07 Å and 5 Ca (1 at 3.34 and 4 at 3.63 Å)", "Pd": "8 Ca at 3.07 Å [cube]", "Zn": "8 Ca at 3.13 Å [cube]"}, "shortest_distances_of_other_pairs_Å": {"Pd–Pd": 3.63, "Zn–Zn": 3.63}, "lowest_mixture_of_other_formulas": [{"formula": "Ca5Pd2", "space_group": "C2/c", "share_of_atoms": 0.583, "formation_energy_eV_per_atom": -0.484, "structure_is_from": "the Materials Project"}, {"formula": "Ca5Zn3", "space_group": "I4/mcm", "share_of_atoms": 0.333, "formation_energy_eV_per_atom": -0.191, "structure_is_from": "the Materials Project"}, {"formula": "CaZn", "space_group": "Pnma", "share_of_atoms": 0.083, "formation_energy_eV_per_atom": -0.252, "structure_is_by_analogy": true}], "energy_above_that_mixture_meV_per_atom": 46}, "structure": {"cell": {"a": 3.635, "c": 13.271}, "sites": [["Ca", "2g", 0, 0, 0.3649], ["Ca", "2h", 0.5, 0.5, 0.1259], ["Pd", "1a", 0, 0, 0], ["Zn", "1d", 0.5, 0.5, 0.5]], "relaxed_in": "r²SCAN", "before_relaxation": {"source": "a calculated one from the Alexandria database", "space_group": "P4/mmm", "cell": {"a": 3.65, "c": 13.14}, "sites": [["Ca", "2g", 0, 0, 0.3616], ["Ca", "2h", 0.5, 0.5, 0.1283], ["Pd", "1a", 0, 0, 0], ["Zn", "1d", 0.5, 0.5, 0.5]]}}, "notes_on_the_results": {"notes": ["The strongest bonds, judged by their lengths, form layers, and the shortest contact between those is Ca–Ca at 4.08 Å.", "No lower state came from starting with parallel spins. The first, coarse run had moments, which died in the relaxation.", "The Ca–Ca contact of 4.08 Å isn't counted as a bond, but is at most 5% longer than the bonds in Ca metal, so the crystal's bonding may well be three-dimensional after all."]}, "run_times": {"relaxation_and_ground_state": ["The learned potential PET-MAD, first guess at the structure, which DFT may not use (6 atoms): 10 s on 4 vCPUs (Intel Xeon).", "r²SCAN single point, 4 runs (6 atoms): from 11 s to 26 s (both of those: 196 k-points, spin-polarised, light settings) on 4 vCPUs (Intel Xeon), summing to 73 s.", "r²SCAN relaxation, 2 runs (6 atoms): 8 s (512 k-points, 5 steps) and 14 s (196 k-points, spin-polarised, 6 steps) on 16 vCPUs (AMD EPYC).", "r²SCAN single point with band energies (6 atoms, 256 k-points, bands at 141 k-points): 28 s on 4 vCPUs (Intel Xeon).", "Together these used 13 vCPU-minutes."]}}